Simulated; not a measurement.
{"formula": "ZrSnSe3", "space_group": "Pnma", "property": "spin–orbit splittings at the band edges", "method": {"name": "r²SCAN with spin–orbit coupling", "program": "dft", "known_error": "In our tests on 11 semiconductors with no atom heavier than tellurium, r²SCAN's split-off energies were typically 5% under the measured ones (in Carrier and Wei, arXiv:cond-mat/0403409), while its gaps are usually too narrow, and its spin splittings have had only one test against measurement (Sakano et al., arXiv:1205.3005)."}, "notes": ["The bands, and so the gap, were made self-consistent with spin–orbit coupling, with no atom moved.", "The crystal has an inversion, which with time reversal keeps every level twofold, so no band's spins are split.", "Coordinates of k are in the reciprocal axes of the conventional cell."], "caution": "The crystal's structure or ground state is in some doubt; see the notes after the results.", "structure": {"cell": {"a": 9.707, "b": 3.859, "c": 14.479}, "sites": [["Zr", "4c", 0.159, 0.25, 0.049], ["Sn", "4c", 0.0509, 0.25, 0.6657], ["Se", "4c", 0.0148, 0.25, 0.8898], ["Se", "4c", 0.1705, 0.25, 0.4885], ["Se", "4c", 0.2673, 0.25, 0.2187]], "relaxed_in": "r²SCAN+rVV10", "starting_structure": "a calculated one from the Alexandria database"}, "values": {"r²SCAN_gap_without_the_coupling_eV": 0.89, "r²SCAN_gap_with_the_coupling_eV": 0.87, "valence_top_at": "near k = (0.21, 0, 0)", "conduction_bottom_at": "near k = (0.33, 0, 0)", "valence_spin_splitting_meV": 0, "valence_spin_splitting_coefficient_α_eV_Å": 0, "conduction_spin_splitting_meV": 0, "conduction_spin_splitting_coefficient_α_eV_Å": 0}, "measured": ["Measured: band gap 1.0 eV (orthorhombic needle-like phase, single crystal, 300 K, spectroscopic ellipsometry).", "Measured: band gap 1.07 eV (orthorhombic needle-like phase, powder, diffuse reflectance)."], "ground_state": {"method": "r²SCAN+rVV10", "program": "dft", "energy_above_hull_meV_per_atom": 0, "magnetic_order": "none"}, "notes_on_the_results": {"notes": ["Without the coupling, neither edge is a threefold level that lies clear of the other bands, so no split-off energy is given.", "The remaining notes are on the crystal's structure and ground state.", "At its size, the gap in r²SCAN+rVV10 is typically 20 to 40% too narrow, by our tests, and can be under half the real one."]}, "run_times": {"this_property": ["r²SCAN single point, 2 runs (20 atoms): 15 s (20 k-points) and 43 s (72 k-points) on 4 vCPUs (AMD EPYC).", "r²SCAN single point with band energies (20 atoms, 48 k-points, bands at 78 k-points): 24 s on 16 vCPUs (AMD EPYC).", "r²SCAN single point with band energies (20 atoms, 48 k-points, bands at 8 k-points): 30 s on 4 vCPUs (AMD EPYC).", "r²SCAN+SOC single point with band energies (20 atoms, 36 k-points, with a search for the band edges over many further k-points): 34 s on 16 vCPUs (AMD EPYC).", "Together these used 21 vCPU-minutes."]}}